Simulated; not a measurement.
{"formula": "Ba2B6O9(OH)4", "space_group": "P2_1", "property": "relaxed structure and ground state", "method": {"name": "PBE+D3", "program": "dft", "in_general": "The crystal is relaxed with density functional theory in a plane-wave PAW code, using PBE+D3, with spin. That is PBE, a GGA functional, with the D3(BJ) correction for dispersion forces. DFT starts from a learned potential's guess (PET-MAD or PET-OMat) where that lies near the starting structure, and from the starting structure too where the guess goes far. A few collinear magnetic orders are tried wherever a moment survives, and the relaxation keeps the starting symmetry unless such an order lowers it. All this is at 0 K, for perfectly ordered crystals, without zero-point energy, spin–orbit coupling or a Hubbard U."}, "structure": {"cell": {"a": 6.845, "b": 8.738, "c": 8.482, "beta": 100.8}, "sites": [["Ba", "2a", 0.1927, 0, 0.2839], ["Ba", "2a", 0.2466, 0.1411, 0.7647], ["H", "2a", 0.1884, 0.8012, 0.6094], ["H", "2a", 0.3265, 0.55, 0.7375], ["H", "2a", 0.3776, 0.8397, 0.0059], ["H", "2a", 0.439, 0.2697, 0.2077], ["B", "2a", 0.0733, 0.3545, 0.0568], ["B", "2a", 0.0939, 0.3633, 0.3662], ["B", "2a", 0.1404, 0.6351, 0.0534], ["B", "2a", 0.3538, 0.5696, 0.4089], ["B", "2a", 0.3684, 0.4648, 0.963], ["B", "2a", 0.4569, 0.2929, 0.4526], ["O", "2a", 0.0081, 0.516, 0.0343], ["O", "2a", 0.0383, 0.2928, 0.2065], ["O", "2a", 0.0614, 0.7752, 0.0817], ["O", "2a", 0.0859, 0.8731, 0.5597], ["O", "2a", 0.1597, 0.5274, 0.3619], ["O", "2a", 0.2492, 0.2696, 0.4669], ["O", "2a", 0.268, 0.4669, 0.7913], ["O", "2a", 0.2827, 0.3378, 0.0392], ["O", "2a", 0.3359, 0.6162, 0.0413], ["O", "2a", 0.4079, 0.7233, 0.4073], ["O", "2a", 0.4148, 0.948, 0.017], ["O", "2a", 0.4891, 0.7204, 0.6918], ["O", "2a", 0.4977, 0.9616, 0.548]], "relaxed_in": "PBE+D3", "starting_structure": "a measured one from the Crystallography Open Database", "before_relaxation": {"space_group": "P2_1", "cell": {"a": 6.828, "b": 8.706, "c": 8.441, "beta": 100.61}, "sites": [["Ba", "2a", 0.1963, 0, 0.2814], ["Ba", "2a", 0.2455, 0.1389, 0.7632], ["H", "2a", 0.159, 0.8218, 0.624], ["H", "2a", 0.297, 0.5288, 0.727], ["H", "2a", 0.3889, 0.854, 0.0228], ["H", "2a", 0.462, 0.2608, 0.221], ["B", "2a", 0.0717, 0.3537, 0.0576], ["B", "2a", 0.0959, 0.362, 0.3684], ["B", "2a", 0.1409, 0.6327, 0.0528], ["B", "2a", 0.3545, 0.5709, 0.4089], ["B", "2a", 0.3665, 0.4606, 0.962], ["B", "2a", 0.4591, 0.2935, 0.4518], ["O", "2a", 0.0081, 0.5165, 0.034], ["O", "2a", 0.0356, 0.294, 0.2084], ["O", "2a", 0.0648, 0.7745, 0.0808], ["O", "2a", 0.0788, 0.8725, 0.5539], ["O", "2a", 0.1614, 0.5272, 0.3617], ["O", "2a", 0.2514, 0.2695, 0.4657], ["O", "2a", 0.2666, 0.463, 0.7915], ["O", "2a", 0.2794, 0.3351, 0.0388], ["O", "2a", 0.3353, 0.6125, 0.0419], ["O", "2a", 0.4078, 0.7248, 0.4072], ["O", "2a", 0.4179, 0.9449, 0.0167], ["O", "2a", 0.4869, 0.7213, 0.6898], ["O", "2a", 0.4963, 0.963, 0.5476]]}}, "values": {"volume_Å3_per_atom": 9.97, "density_g_per_cm3": 3.68, "formation_energy_eV_per_atom": -2.316, "band_gap_eV": 5.5, "least_direct_gap_eV": 5.5, "magnetic_order": "none"}, "measured": ["Measured at an unlisted temperature: a = 6.828 Å, b = 8.706 Å, c = 8.441 Å and β = 100.61° (Wang et al., Inorganic Chemistry, 2012; COD 4328246). The relaxed volume is 1.0% larger. In the measured cell, the relaxed fractional coordinates put every atom but H within 0.07 Å of its measured place, and every H within 0.32 Å. A measured place of H is often rough, above all where it was found with X-rays, which hardly see H and put it too near the atom that it is bonded to."], "notes_on_the_results": {"notes": ["Relaxed Ba₂B₆O₉(OH)₄: space group P2_1, 50 atoms in the primitive cell, 9.97 Å³ per atom, 3.68 g/cm³", "Neighbours: Ba1 has 10 O at 2.65 to 3.11 Å [1 more O at 3.73 Å]. Ba2 has 11 O at 2.77 to 3.16 Å [1 more O at 3.65 Å]. H1 and H3 have 1 O at 0.98 Å, and face 1 O at 2.00 to 2.16 Å (O–H···O 156 to 166°). H2 has 1 O at 0.98 Å, and faces 1 O at 1.94 Å (O–H···O 164°). H4 has 1 O at 1.00 Å, and faces 1 O at 1.72 Å (O–H···O 171°). B1, B2, B5 and B6 have 4 O at 1.44 to 1.52 Å. B3 and B4 have 3 O at 1.36 to 1.39 Å. O1, O3, O6 and O10 have 2 B at 1.37 to 1.52 Å (118 to 122° apart) and 2 Ba at 2.65 to 3.09 Å. O2, O5, O8 and O9 have 2 B at 1.36 to 1.51 Å (111 to 127° apart) and 1 Ba at 2.80 to 3.03 Å. O4, O7 and O11 have 1 H at 0.98 Å, 1 B at 1.47 to 1.49 Å and 2 Ba at 2.80 to 3.11 Å. O12 has 1 H at 1.00 Å, 1 B at 1.49 Å and 1 Ba at 2.89 Å. O13 has 2 B at 1.38 and 1.51 Å (122° apart) and 2 Ba at 2.78 and 3.16 Å. The shortest Ba–B distance is 3.30 Å.", "DFT ends in this structure both from the starting structure and from a learned potential's guess.", "Formation energy: −2.316 eV per atom, from bcc Ba (space group Im-3m), H₂ molecules, α-rhombohedral B (space group R-3m) and O₂ molecules.", "Magnetism: no moments survive from a start with parallel spins.", "Band gap (PBE+D3): 5.50 eV, direct, at Γ."]}, "run_times": {"this_calculation": ["The learned potential PET-MAD, first guess at the structure, which DFT may not use (50 atoms): 26 s on 4 vCPUs (AMD EPYC).", "PBE+D3 single point, 3 runs (50 atoms): from 16 s (24 k-points, spin-polarised) to 23 s (90 k-points) on 16 vCPUs (AMD EPYC), summing to 55 s.", "PBE+D3 relaxation, 2 runs (50 atoms, 8 steps): 11 s (12 k-points) and 28 s (24 k-points) on 16 vCPUs (AMD EPYC).", "PBE+D3 single point with band energies (50 atoms, 24 k-points, bands at 70 k-points): 53 s on 16 vCPUs (Intel Xeon).", "PBE+D3 single point with band energies (50 atoms, 24 k-points, bands at 5 k-points): 89 s on 4 vCPUs (Intel Xeon).", "s-dftd3, D3 dispersion energies at several volumes (50 atoms): 1 s on 4 vCPUs (Intel Xeon).", "Together these used 47 vCPU-minutes."]}}